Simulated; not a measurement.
{"formula": "HfMn8Al3", "space_group": "P3m1", "property": "relaxed structure and formation energy", "method": {"name": "r²SCAN", "program": "dft", "known_error": "On magnetic metals in our tests, it missed measured formation enthalpies by 0.08 eV per atom and volumes by 2% on average. Its competing phases and elements may have used any of our builds. Put on one zero, their energies agreed within 0.13 meV per atom in nine of ten, but about one magnetic run in fifty ended in another state."}, "notes": ["A learned potential took the relaxation's first steps, and DFT finished it. No distortion of lower symmetry was looked for, except any that an order of spins or orbitals brings, so the crystal may be unstable against one.", "The values with spin–orbit coupling rest on a further run, with no atom moved and the spins started along c. All the others leave it out.", "The hull is built from a list of measured and predicted phases of these elements, in the same method. Most of those were relaxed by a learned potential and then loosely by DFT, which in a few left the potential's cell as it was.", "In our tests the cohesive energies of 22 transition metals missed by 0.4 eV per atom on average, and a compound carries its elements' errors in proportion.", "The states at the Fermi level are averaged over about 0.1 eV.", "A label such as Mn1 counts that element's sites, in the structure's order.", "The formation energy is relative to hcp Hf, antiferromagnetic δ-Mn (lower in r²SCAN than its usual form) and fcc Al.", "Our list of phases has no other structure of this formula, so none was compared.", "r²SCAN can give a metal moments that are too large, or that the real one lacks, and can choose the wrong order.", "r²SCAN's large moments on Mn made several metals' volumes over 5% too large in our tests."], "caution": "Some of these results are doubtful; see the notes after them.", "values": {"formation_energy_eV_per_atom": -0.104, "energy_above_hull_meV_per_atom": 121, "cohesive_energy_eV_per_atom": 3.68, "band_gap_eV": 0.0, "states_at_fermi_level_per_eV_per_atom": 0.69, "unenhanced_sommerfeld_coefficient_mJ_per_K2_per_mol_of_atoms": 1.63, "density_g_per_cm3": 6.74, "volume_Å3_per_atom": 14.35, "magnetic_order": "antiferromagnetic", "kind_of_order_is_decided_in_this_method": true, "net_moment_μB_per_formula_unit": 0.0, "formation_energy_with_spin_orbit_eV_per_atom": -0.105, "band_gap_with_spin_orbit_eV": 0.0, "states_at_fermi_level_with_spin_orbit_per_eV_per_atom": 0.69, "dimensions_of_bonding": 3, "is_polar": true, "nearest_neighbours_Å": {"Mn–Mn": 2.41, "Mn–Al": 2.81, "Hf–Al": 2.85, "Al–Al": 2.9}, "neighbours": {"Hf": "4 Al (1 at 2.85 and 3 at 3.11 Å) and 12 Mn (6 at 2.88, 3 at 2.95 and 3 at 2.97 Å)", "Mn1": "6 Mn (3 at 2.48 and 3 at 2.54 Å), 3 Al at 2.94 Å and 3 Hf at 2.97 Å [icosahedron]", "Mn2": "6 Mn (3 at 2.44 and 3 at 2.46 Å) and 6 Al (3 at 2.94 and 3 at 2.95 Å) [icosahedron]", "Mn3": "6 Mn at 2.41 to 2.61 Å, 5 Al (1 at 2.81, 2 at 2.88 and 2 at 2.91 Å) and 1 Hf at 2.95 Å [icosahedron]", "Mn4": "6 Mn at 2.42 to 2.60 Å, 4 Al (1 at 2.82, 2 at 2.89 and 1 at 2.90 Å) and 2 Hf at 2.88 Å [icosahedron]", "Al1": "12 Mn (3 at 2.81, 6 at 2.89 and 3 at 2.94 Å), 1 Hf at 2.85 Å and 3 Al at 3.07 Å", "Al2": "1 Al at 2.90 Å, 12 Mn (3 at 2.90, 6 at 2.91 and 3 at 2.94 Å) and 3 Hf at 3.11 Å", "Al3": "12 Mn (3 at 2.82, 6 at 2.88 and 3 at 2.95 Å) and 4 Al (1 at 2.90 and 3 at 3.07 Å)"}, "lowest_mixture_of_other_formulas": [{"formula": "Mn3Al", "space_group": "I4/mmm", "share_of_atoms": 0.75, "formation_energy_eV_per_atom": -0.186, "structure_is_from": "our own calculations"}, {"formula": "HfMn2", "space_group": "P6_3/mmc", "share_of_atoms": 0.125, "formation_energy_eV_per_atom": -0.192, "structure_is_from": "the Materials Project"}, {"formula": "Hf2MnAl3", "space_group": "P6_3/mmc", "share_of_atoms": 0.125, "formation_energy_eV_per_atom": -0.489, "structure_is_from": "Alexandria"}], "energy_above_that_mixture_meV_per_atom": 121}, "structure": {"cell": {"a": 5.021, "c": 7.89}, "sites": [["Hf", "1a", 0, 0, 0], ["Mn", "1b", "1/3", "2/3", 0.0799], ["Mn", "1b", "1/3", "2/3", 0.5759], ["Mn", "3d", 0.1597, 0.8403, 0.3297], ["Mn", "3d", 0.5059, 0.4941, 0.8204], ["Al", "1a", 0, 0, 0.639], ["Al", "1c", "2/3", "1/3", 0.1423], ["Al", "1c", "2/3", "1/3", 0.5095]], "relaxed_in": "r²SCAN", "before_relaxation": {"source": "a calculated one from the Alexandria database", "space_group": "P3m1", "cell": {"a": 4.73, "c": 7.842}, "sites": [["Hf", "1a", 0, 0, 0], ["Mn", "1b", "1/3", "2/3", 0.0696], ["Mn", "1b", "1/3", "2/3", 0.5685], ["Mn", "3d", 0.1592, 0.8408, 0.3206], ["Mn", "3d", 0.508, 0.492, 0.8098], ["Al", "1a", 0, 0, 0.6269], ["Al", "1c", "2/3", "1/3", 0.1373], ["Al", "1c", "2/3", "1/3", 0.5007]]}}, "notes_on_the_results": {"notes": ["A non-collinear magnetic order, of which none was calculated, is likely to be lower.", "In its magnetic order, a distortion strains the crystal by up to 1.5% and shifts atoms by up to 0.07 Å, which is averaged out in the structure that is given."]}, "run_times": {"relaxation_and_ground_state": ["The learned potential PET-OMat, first guess at the structure, which DFT may not use (12 atoms): 8 s on 4 vCPUs (Intel Xeon).", "r²SCAN single point, 4 runs (12 atoms, spin-polarised): from 52 s (240 k-points, light settings) to 2.5 min (75 k-points) on 4 vCPUs, summing to 6.0 min.", "r²SCAN relaxation, 11 runs (spin-polarised): from 25 s (12 atoms, 243 k-points, 6 steps) to 1.9 min (12 atoms, 288 k-points, 7 steps) on 16 vCPUs, summing to 15 min.", "r²SCAN single point, 19 runs (12 atoms, light settings): from 20 s to 78 s (both of those: 240 k-points, spin-polarised) on 4 vCPUs, summing to 11 min.", "r²SCAN single point, 51 runs (spin-polarised): from 14 s (12 atoms, 240 k-points, light settings) to 3.0 min (24 atoms, 400 k-points) on 16 vCPUs, summing to 33 min.", "r²SCAN single point with band energies (24 atoms, 350 k-points, bands at 195 k-points, spin-polarised): 3.1 min on 16 vCPUs (AMD EPYC).", "r²SCAN single point with density of states (24 atoms, 54 k-points, 432-point k-mesh for the density of states, spin-polarised): 61 s on 16 vCPUs (Intel Xeon).", "r²SCAN+SOC single point with density of states (24 atoms, 54 k-points, 432-point k-mesh for the density of states): 2.9 min on 16 vCPUs (Intel Xeon).", "Together these used 16 vCPU-hours."]}}